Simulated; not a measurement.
{"formula": "Sn3GeTe4", "space_group": "R3m", "property": "lattice thermal conductivity", "of": {"temperature_K": 600}, "method": {"name": "the phonons' Boltzmann equation with three-phonon, four-phonon and isotope scattering, and wave-like tunnelling between branches, on forces from r²SCAN+rVV10", "program": "The DFT code, phono3py 4.13 and FourPhonon 1.3, with our own scripts for the force constants", "known_error": "In our tests near 300 K, some in PBEsol, crystals that were too anharmonic for this method or had imaginary modes came out at 0.3 to 4 times the measured value."}, "notes": ["The conductivity is the ordered model's. Scattering by disorder is left out, so the disordered alloy's may be several times lower, above all where it mixes unlike masses.", "Wavevectors q are in the reciprocal axes of the conventional cell.", "The values leave out spin–orbit coupling.", "The remaining notes are on the crystal's structure and ground state.", "The ground state's two gaps alone don't show whether spin–orbit coupling has inverted the bands.", "With spin–orbit coupling a gap in r²SCAN+rVV10 is usually too narrow, unless the bands are inverted, so it needn't be nearer the real one than the gap without."], "caution": "Some of these results are doubtful; see the notes after them.", "values": {"conductivity_W_per_m_K": null}, "structure": {"cell": {"a": 8.819, "c": 11.111}, "sites": [["Sn", "9b", 0.1669, 0.8331, 0], ["Ge", "3a", 0, 0, 0.6442], ["Te", "3a", 0, 0, 0.1822], ["Te", "9b", 0.1613, 0.8387, 0.518]], "relaxed_in": "r²SCAN+rVV10", "starting_structure": "an ordered model of a disordered alloy, made by putting other elements into a structure from the Materials Project or the Crystallography Open Database and relaxing it with the learned potential PET-OMat"}, "ground_state": {"method": "r²SCAN+rVV10", "program": "dft", "energy_above_hull_meV_per_atom": 19, "magnetic_order": "none"}, "notes_on_the_results": {"notes": ["The conductivity isn't settled, since in displacements as large as thermal motion's at 600 K the cubic forces are 38.0% of the harmonic ones, and we trust force constants of the lattice at rest only up to 30%. Its phonons' widths are on average 7.8% of their frequencies. The fitted force constants give no imaginary phonon.", "The solution itself came to 0.97 W/(m K), as a mean over directions. That and the figures below may be far off, and count as no values. In our tests, crystals that were too anharmonic mostly came out at 0.4 to 0.9 times their measured conductivities, but CuI at 4 times. The force constants were fitted to the forces in 170 randomly displaced supercells, without the long-range forces of Born charges, which couldn't be calculated.", "By direction, the solution came to 1.00 W/(m K) in the plane of a and b, and 0.92 along c.", "The heat capacity is 1.32 MJ/(m³ K). In displacements as large as classical thermal motion's, the cubic forces are 38% of the harmonic ones. The strongest bonds set that figure, which says little of a loosely held atom. Over all the modes, most of which carry little heat, the phonons' widths are on average 7.8% of their frequencies, and would be 4.4% without four-phonon scattering. Four-phonon collisions make 27% of the scattering of those that carry the heat.", "Half of the heat is carried by phonons below 47 cm⁻¹, and nine tenths below 100, in a spectrum that reaches 154. Half is carried by free paths of over 2.6 nm, in modes that hold 7.5% of the heat capacity. Half is carried by phonons that are faster than 1.5 km/s, and half by those that live longer than 1.8 ps. These medians follow whichever modes still carry the heat, so more scattering can raise them.", "By frequency, in steps of 20 cm⁻¹ from zero, the shares of the heat are 17, 26, 21, 19, 8 and 5%, with 4% above 120. By branch, counted from the lowest at each wavevector, the first 6 carry 23, 15, 11, 5, 3 and 3%, and the other 18 together 39%.", "These are the 8 modes with the largest shares of the heat on this mesh of 1,701 wavevectors, each with its number of equivalent wavevectors, its frequency, speed and lifetime, and their joint share: branch 2 at q = (1/9, 0, 0), ×6, 10 cm⁻¹, 2.5 km/s, 18 ps, 1.7%; branch 3 at q = (1/9, 0, 0), ×6, 17 cm⁻¹, 3.8 km/s, 8.2 ps, 1.7%; branch 1 at q = (0, 1/9, 1/7), ×6, 11 cm⁻¹, 2.7 km/s, 18 ps, 1.6%; branch 1 at q = (1/9, 0, 0), ×6, 10 cm⁻¹, 2.3 km/s, 17 ps, 1.3%; branch 2 at q = (1/9, 1/9, 1/7), ×12, 19 cm⁻¹, 2.9 km/s, 6.2 ps, 1.1%; branch 3 at q = (0, 0, 1/7), ×2, 12 cm⁻¹, 2.7 km/s, 28 ps, 1.0%; branch 1 at q = (1/9, 1/9, 1/7), ×12, 15 cm⁻¹, 2.2 km/s, 8.4 ps, 0.8%; branch 2 at q = (1/9, 0, 1/7), ×6, 9 cm⁻¹, 1.3 km/s, 34 ps, 0.7%. The modes nearest Γ also stand for the longer waves that the mesh misses, so their shares, and those of the lowest frequencies, depend on the mesh. The four-phonon rates are sampled at random, so the lifetime and share of a mode that is scattered mostly that way can be far off.", "It would be 47% higher without four-phonon scattering, the same with one isotope of each element, and 5% lower by relaxation times, which treat every collision as resisting the flow. Tunnelling between modes gives 19% of it, or 0.19 W/(m K), which is left out of the shares of the heat above. Tunnelling isn't calculated again for any figure in grains, with one isotope or without four-phonon scattering. Our own correction for the longest sound waves, which phono3py's mesh samples poorly, gives 4% of the conductivity. In grains of 100 nm, whose walls scatter every phonon, it is 0.92 W/(m K), or 95% as much.", "At 600 K its phonons are strongly damped. Heat then also shifts their frequencies, which is left out, and can change the value by a third or more.", "A separate calculation of its harmonic spectrum, by frozen waves, found no imaginary mode at its own wavevectors.", "The remaining notes are on the crystal's structure and ground state.", "In r²SCAN+rVV10, a gap as narrow as this crystal's is often half the real one, or less."]}, "run_times": {"this_property": ["Drawing of randomly displaced supercells: 1 s on 4 vCPUs (Intel Xeon).", "r²SCAN+rVV10 single point, 172 runs: from 9 s (24 atoms, 24 k-points) to 50 s (40 atoms, 16 k-points) on 16 vCPUs, summing to 57 min.", "r²SCAN+rVV10 single point, 2 runs (24 atoms, 2×2×2 k-mesh): 17 to 20 s each on 4 vCPUs (AMD EPYC).", "phono3py and FourPhonon, phonon Boltzmann transport with three-phonon scattering and randomly sampled four-phonon processes, after a fit of force constants to given forces (8 atoms, 1,701 three-phonon q-points): 4.0 min on 16 vCPUs (AMD EPYC).", "Together these used 16 vCPU-hours."]}}